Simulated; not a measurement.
{"formula": "Y2Zn3Ge", "space_group": "Pmm2", "property": "Bader charges", "method": {"name": "r²SCAN, with Bader's analysis of the density", "program": "our DFT code", "known_error": "In our tests on over 100 crystals, our DFT code's and VASP's mean charges of an element differed by 0.01 e in the median, and by about 0.3 e at most, in perchlorates, where our DFT code's match a calculation with all the electrons."}, "notes": ["Sites are numbered by element in the order of the structure's list, and are given only where an element's atoms differ by 0.05 e or more.", "A Bader charge is not an oxidation state: in a salt it's usually smaller, and in an alloy it also counts how the atoms share the space.", "Our own script averages the atoms' charges, and gives any maximum of the density on a bond between two like atoms of a non-metal or metalloid to those atoms.", "Electrons between the atoms, as in an electride, count as an atom's unless the density has a maximum there."], "values": {"mean_charges_e": {"Y": 1.68, "Zn": -0.68, "Ge": -1.32}, "charges_of_unlike_sites_e": {"Zn1": -0.66, "Zn2": -0.72, "Zn3": -0.66}, "mean_basin_volumes_Å3": {"Y": 16.6, "Zn": 21.0, "Ge": 25.5}}, "structure": {"cell": {"a": 3.923, "b": 4.201, "c": 7.394}, "sites": [["Y", "1a", 0, 0, 0], ["Y", "1b", 0, 0.5, 0.478], ["Zn", "1c", 0.5, 0, 0.3273], ["Zn", "1c", 0.5, 0, 0.6569], ["Zn", "1d", 0.5, 0.5, 0.8175], ["Ge", "1d", 0.5, 0.5, 0.1506]], "relaxed_in": "r²SCAN", "starting_structure": "a calculated one, made by putting other elements into a structure from the Materials Project or the Crystallography Open Database and relaxing it with the learned potential PET-OMat"}, "ground_state": {"method": "r²SCAN", "program": "our DFT code", "energy_above_hull_meV_per_atom": 37, "magnetic_order": "none"}, "notes_on_the_results": {"notes": ["The remaining notes are on the crystal's structure and ground state.", "Another structure of this formula, one from Alexandria in space group Fmmm, lies 17 meV per atom below the crystal."]}, "run_times": {"this_property": ["Our DFT code, r²SCAN single point with Bader charges (6 atoms, 720 k-points): 32 s on 4 vCPUs (AMD EPYC)."]}}